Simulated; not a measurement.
{"series": "Exchange of hydroxide, oxide or water for H₂O₂, to give Ta(V) with n × peroxide, at a net charge of −1", "what_changes": "the number of ligands, n", "about": "These values are gathered from the members' own records, and the series may have further members that aren't given here. A pair of members is compared in the methods that have both. The methods disagree on it if two put it in opposite orders, each by more than any stated margin, and it's otherwise too close to tell if one is within that margin. Signs are counted likewise. A percentage is null where the mean size is within the margin. Agreement between methods doesn't show that they're right.", "quantities": [{"quantity": "log₁₀ K of exchange, with 12 outer waters", "methods_and_checks": ["Single points in def2-TZVPD and SMD water, with any CCSD(T) in a local approximation (DLPNO) and near its basis limit, on B3LYP-D4's structures and vibrations of the lowest forms that a learned potential proposed, at 25 °C. Any CCSD(T) has ωB97M-V's outer waters. All methods share their arrangements, which scatter by about 6 kJ/mol a solute, so small differences between members may be chance. We found too few measured constants of this sort to check it. As a rough guide, this is the check of our binding constants. Against 553 binding constants that were measured, or follow from measured constants, ωB97M-V's values with 12 outer waters were 2.5 powers of ten off on average (50% of their mean size), with a mean error of +1.8.", "The local approximation can err more for a metal's oxo ions than for other species. On seven such reactions it was within 0.04 eV of canonical CCSD(T) for four, and off by 1.0, 2.2 and 2.3 powers of ten for the rest, the last being for HMnO₄'s pKa with no outer waters, which it puts at −2.0 against the canonical −4.3 (about 50% off)."], "members": [{"member": "n = 1", "note": "[TaO(OH)₄(H₂O)]⁻ + H₂O₂ ⇌ [Ta(O₂)(OH)₄(H₂O)]⁻ + H₂O.", "ωB97M-V": 6.3, "PBE0-D3(BJ)": 6.7, "r²SCAN-D4": 7.4, "CCSD(T)": 6.2}, {"member": "n = 2", "note": "[Ta(O₂)(OH)₄(H₂O)]⁻ + H₂O₂ ⇌ [Ta(O₂)₂(OH)₂(H₂O)]⁻ + 2 H₂O.", "ωB97M-V": 5.6, "PBE0-D3(BJ)": 6.6, "r²SCAN-D4": 6.5, "CCSD(T)": 8.3}, {"member": "n = 3", "note": "[Ta(O₂)₂(OH)₂(H₂O)]⁻ + H₂O₂ ⇌ [Ta(O₂)₃(H₂O)₂]⁻ + H₂O.", "ωB97M-V": 3.2, "PBE0-D3(BJ)": 4.1, "r²SCAN-D4": 4.4, "CCSD(T)": 5.6}], "agreement": {"margin": 0.5, "all methods": {"on_each_member's_sign": {"agree": 3, "disagree": 0}, "on_each_pair's_order": {"agree": 2, "disagree": 1}}, "PBE0-D3(BJ) against ωB97M-V": {"on_each_member's_sign": {"agree": 3, "disagree": 0}, "on_each_pair's_order": {"agree": 2, "disagree": 0, "too_close_to_tell": 1}, "mean_difference": 0.767, "mean_absolute_difference_as_percent_of_the_mean_size": 15.2, "mean_absolute_difference_in_changes_between_members_as_percent_of_their_mean_size": 19.4}, "r²SCAN-D4 against ωB97M-V": {"on_each_member's_sign": {"agree": 3, "disagree": 0}, "on_each_pair's_order": {"agree": 3, "disagree": 0}, "mean_difference": 1.07, "mean_absolute_difference_as_percent_of_the_mean_size": 21.2, "mean_absolute_difference_in_changes_between_members_as_percent_of_their_mean_size": 9.7}, "CCSD(T) against ωB97M-V": {"on_each_member's_sign": {"agree": 3, "disagree": 0}, "on_each_pair's_order": {"agree": 2, "disagree": 1}, "mean_difference": 1.67, "mean_absolute_difference_as_percent_of_the_mean_size": 34.4, "mean_absolute_difference_in_changes_between_members_as_percent_of_their_mean_size": 90.3}}}, {"quantity": "log₁₀ K of exchange, with no outer waters", "methods_and_checks": ["Single points in def2-TZVPD and SMD water, with any CCSD(T) in a local approximation (DLPNO) and near its basis limit, on B3LYP-D4's structures and vibrations of the lowest forms that a learned potential proposed, at 25 °C. Each species' form was chosen by ωB97M-V, allowing for outer waters, and so needn't be its lowest without them, or in another method. We found too few measured constants of this sort to check it. As a rough guide, this is the check of our binding constants. Against 553 binding constants that were measured, or follow from measured constants, ωB97M-V's values with no outer waters were 9.3 powers of ten off on average (185% of their mean size), with a mean error of +9.3.", "The local approximation can err more for a metal's oxo ions than for other species. On seven such reactions it was within 0.04 eV of canonical CCSD(T) for four, and off by 1.0, 2.2 and 2.3 powers of ten for the rest, the last being for HMnO₄'s pKa with no outer waters, which it puts at −2.0 against the canonical −4.3 (about 50% off)."], "members": [{"member": "n = 1", "note": "[TaO(OH)₄(H₂O)]⁻ + H₂O₂ ⇌ [Ta(O₂)(OH)₄(H₂O)]⁻ + H₂O.", "ωB97M-V": 5.7, "PBE0-D3(BJ)": 5.3, "r²SCAN-D4": 7.4, "LC-ωPBE-D3(BJ)": 5.4, "CCSD(T)": 5.6}, {"member": "n = 2", "note": "[Ta(O₂)(OH)₄(H₂O)]⁻ + H₂O₂ ⇌ [Ta(O₂)₂(OH)₂(H₂O)]⁻ + 2 H₂O.", "ωB97M-V": 5.9, "PBE0-D3(BJ)": 6.7, "r²SCAN-D4": 7.1, "LC-ωPBE-D3(BJ)": 5.9, "CCSD(T)": 8.6}, {"member": "n = 3", "note": "[Ta(O₂)₂(OH)₂(H₂O)]⁻ + H₂O₂ ⇌ [Ta(O₂)₃(H₂O)₂]⁻ + H₂O.", "ωB97M-V": -1.2, "PBE0-D3(BJ)": -1.7, "r²SCAN-D4": -0.2, "LC-ωPBE-D3(BJ)": -2.1, "CCSD(T)": 1.2}], "agreement": {"margin": 0.5, "all methods": {"on_each_member's_sign": {"agree": 2, "disagree": 1}, "on_each_pair's_order": {"agree": 2, "disagree": 0, "too_close_to_tell": 1}}, "PBE0-D3(BJ) against ωB97M-V": {"on_each_member's_sign": {"agree": 3, "disagree": 0}, "on_each_pair's_order": {"agree": 2, "disagree": 0, "too_close_to_tell": 1}, "mean_difference": -0.0333, "mean_absolute_difference_as_percent_of_the_mean_size": 13.3, "mean_absolute_difference_in_changes_between_members_as_percent_of_their_mean_size": 18.3}, "r²SCAN-D4 against ωB97M-V": {"on_each_member's_sign": {"agree": 2, "disagree": 0, "too_close_to_tell": 1}, "on_each_pair's_order": {"agree": 2, "disagree": 0, "too_close_to_tell": 1}, "mean_difference": 1.3, "mean_absolute_difference_as_percent_of_the_mean_size": 30.5, "mean_absolute_difference_in_changes_between_members_as_percent_of_their_mean_size": 9.9}, "LC-ωPBE-D3(BJ) against ωB97M-V": {"on_each_member's_sign": {"agree": 3, "disagree": 0}, "on_each_pair's_order": {"agree": 2, "disagree": 0, "too_close_to_tell": 1}, "mean_difference": -0.4, "mean_absolute_difference_as_percent_of_the_mean_size": 9.4, "mean_absolute_difference_in_changes_between_members_as_percent_of_their_mean_size": 12.7}, "CCSD(T) against ωB97M-V": {"on_each_member's_sign": {"agree": 2, "disagree": 1}, "on_each_pair's_order": {"agree": 2, "disagree": 0, "too_close_to_tell": 1}, "mean_difference": 1.67, "mean_absolute_difference_as_percent_of_the_mean_size": 40.6, "mean_absolute_difference_in_changes_between_members_as_percent_of_their_mean_size": 39.4}}}, {"quantity": "the product's shortest bond from the centre to that ligand, in Å", "methods_and_checks": ["B3LYP-D4 in C-PCM water, with no outer waters. Each species' form was chosen by ωB97M-V, allowing for outer waters, and so needn't be its lowest without them, or in another method."], "members": [{"member": "n = 1", "note": "In [Ta(O₂)(OH)₄(H₂O)]⁻.", "B3LYP-D4": 2.01}, {"member": "n = 2", "note": "In [Ta(O₂)₂(OH)₂(H₂O)]⁻.", "B3LYP-D4": 1.994}, {"member": "n = 3", "note": "In [Ta(O₂)₃(H₂O)₂]⁻.", "B3LYP-D4": 1.993}]}]}